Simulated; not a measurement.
{"material": "amorphous Sn₅₈In₁₉Si₁₃Ga₁₀ oxide", "family": "amorphous oxide semiconductors", "design": {"base": "Sn", "second": "Si", "second_percent": 13, "third": "Ga", "third_percent": 10, "fourth": "In", "fourth_percent": 19}, "nominal_atomic_percent": {"Ga": 3.5, "In": 6.65, "O": 64.97, "Si": 4.55, "Sn": 20.32}, "method": "One cell of this glass, which learned potentials quenched from the melt and DFT then relaxed. One cell's values scatter about the glass's. Springs kept the hot anions from pairing. So fast a quench leaves more disorder than a real glass has, and the composition may really crystallise or unmix. VASP then calculated the cells in r²SCAN+rVV10 at one k-point, without spin. A cell counts as relaxed if no force is over 0.15 eV/Å. A learned potential proposes how the ions follow a strain or a field, and directions in which it slides are pinned. That can leave one cell's modulus a fifth too high. The moduli are Voigt's averages, an upper bound. Neighbours are counted within 1.32 times the cation's usual distance to its three nearest anions, and their means are over the cations. The mean bond length averages each kind of bond's median. The formation energy is from the elements' crystals and molecules, whose runs had their own cutoff and k-meshes, with no correction. The electrons' responses are plain r²SCAN's. The spectrum is of independent electrons on a finer mesh, with the empty bands raised by HSE06's shift. Tauc's line is fitted where α is 30,000 to 200,000 per cm, and no gap is given where it ends well below the cells' lowest transitions. The index is at 633 nm, from ε∞ in a finite field, with that spectrum's dispersion.", "check_against_measurements": {"summary": "Against measurements on dense films and bulk glasses of oxides and oxynitrides, this method's mean error, and its root-mean-square error in a change, were: density 1% low and 5% (45 cases); Young's modulus 18% low and 21% (29 cases); index 1% high and 3% (34 cases); dielectric constant κ 3% low and 37% (76 cases); Tauc gap 13% low and 23% (31 cases, and 1 with no value). Over amorphous materials of all sorts, they were 1% high and 2% for 50 bond lengths, and 1% high and 13% for 53 coordination numbers. No formation energy or thermal conductivity was compared.", "properties": {"density": {"bar": "met", "least_change_taken_as_resolved": "12%"}, "Young's modulus": {"bar": "missed, with an error in a change of 21% (23% among films), against a bar of 11% and 64% for predicting no change", "least_change_taken_as_resolved": "26%"}, "refractive index": {"bar": "missed, with an error in a change of 4.1% among films, against a bar of 3.5% and 19% for predicting no change", "least_change_taken_as_resolved": "7%"}, "dielectric constant κ": {"bar": "missed, with an error in a change of 37% (45% among films), against a bar of 15% and 90% for predicting no change", "least_change_taken_as_resolved": "57%"}, "mean bond length": {"bar": "missed, with an error in a change of 2.7% among films, against a bar of 2% and 22% for predicting no change", "least_change_taken_as_resolved": "4%"}, "mean coordination number": {"bar": "missed, with an error in a change of 13% (15% among films), against a bar of 10% and 69% for predicting no change", "least_change_taken_as_resolved": "17%"}}}, "atoms_in_the_cell": {"Ga": 4, "In": 6, "O": 63, "Si": 4, "Sn": 20}, "density_g_per_cm3": 5.832, "youngs_modulus_gpa": 88.702, "mean_coordination": 5.265, "mean_bond_length_angstrom": 2.012, "formation_energy_ev_per_atom": -1.903, "bulk_modulus_gpa": 81.075, "shear_modulus_gpa": 33.659, "failures": [], "structure_from_the_learned_potential": {"cubic_cell_side_angstrom": 10.842, "positions_angstrom": {"Ga": [[5.91, 4.795, 6.772], [2.268, 5.768, 0.606], [4.063, 7.287, 5.959], [10.179, 8.454, 5.515]], "In": [[7.508, 7.362, 6.701], [10.417, 0.695, 5.522], [9.308, 1.685, 2.488], [1.971, 1.313, 9.533], [1.92, 3.598, 6.632], [2.056, 8.002, 3.385]], "O": [[6.306, 4.628, 5.019], [8.816, 0.258, 1.145], [1.76, 4.864, 2.109], [0.663, 9.773, 5.751], [4.75, 4.842, 2.499], [1.669, 10.838, 7.852], [8.995, 6.983, 5.403], [5.647, 10.011, 4.813], [7.515, 5.892, 2.901], [1.409, 9.873, 2.294], [2.071, 5.331, 7.869], [6.966, 10.157, 2.688], [3.361, 6.518, 10.006], [10.388, 8.097, 7.539], [3.266, 4.108, 10.761], [9.365, 4.185, 4.355], [9.004, 9.831, 5.13], [4.04, 0.685, 6.442], [0.698, 5.481, 10.329], [5.277, 8.075, 2.816], [8.067, 3.105, 6.891], [7.387, 9.315, 7.091], [3.243, 2.466, 2.926], [4.47, 10.667, 2.545], [5.533, 5.123, 9.975], [9.57, 4.758, 1.507], [0.483, 7.279, 4.558], [8.951, 3.746, 9.595], [8.693, 6.704, 9.904], [1.357, 4.659, 4.935], [2.515, 0.502, 4.461], [8.529, 1.349, 4.7], [10.453, 8.106, 0.38], [7.747, 3.125, 2.777], [3.687, 6.216, 4.339], [5.482, 3.537, 8.029], [3.241, 8.676, 4.89], [10.376, 5.21, 7.275], [2.621, 1.132, 0.698], [5.876, 7.258, 5.431], [7.266, 5.645, 7.74], [8.806, 9.334, 9.493], [4.185, 0.575, 9.38], [0.119, 1.317, 3.64], [0.158, 2.274, 1.301], [3.051, 2.797, 8.262], [5.542, 2.051, 0.712], [3.485, 8.549, 7.305], [0.559, 10.604, 10.216], [4.479, 5.875, 7.217], [6.625, 0.712, 7.783], [6.109, 1.793, 5.14], [9.631, 0.592, 7.671], [7.15, 4.476, 0.754], [5.714, 8.343, 9.111], [6.437, 10.458, 0.059], [0.4, 2.726, 9.304], [2.137, 7.453, 1.425], [3.398, 9.456, 0.013], [0.211, 2.489, 6.451], [1.492, 8.205, 9.273], [3.63, 3.381, 5.342], [7.9, 8.515, 0.917]], "Si": [[8.989, 8.11, 10.644], [8.093, 4.62, 2.109], [5.532, 9.604, 3.243], [7.605, 10.088, 1.223]], "Sn": [[2.603, 10.101, 6.176], [5.116, 3.922, 0.777], [4.203, 1.573, 4.545], [4.492, 0.368, 0.559], [3.727, 8.306, 9.265], [4.852, 1.698, 7.913], [7.274, 10.814, 5.665], [2.917, 4.428, 3.631], [7.504, 5.15, 9.667], [5.722, 6.276, 3.651], [10.747, 9.904, 8.448], [0.542, 6.478, 8.523], [7.729, 3.193, 4.911], [6.89, 9.908, 8.939], [10.614, 3.798, 0.112], [1.351, 9.067, 0.447], [9.708, 2.743, 7.917], [10.425, 5.536, 5.22], [3.778, 4.828, 8.882], [1.709, 1.07, 2.508]]}}, "structure_relaxed_by_dft": {"cubic_cell_side_angstrom": 10.831, "positions_angstrom": {"Ga": [[5.921, 4.788, 6.767], [2.26, 5.764, 0.6], [4.066, 7.286, 5.957], [10.176, 8.433, 5.484]], "In": [[7.532, 7.364, 6.7], [10.418, 0.691, 5.511], [9.297, 1.697, 2.478], [1.963, 1.315, 9.528], [1.916, 3.59, 6.629], [2.076, 7.988, 3.382]], "O": [[6.295, 4.619, 5.0], [8.819, 0.252, 1.142], [1.75, 4.855, 2.107], [0.673, 9.752, 5.726], [4.744, 4.843, 2.495], [1.656, 0.003, 7.836], [8.983, 6.953, 5.368], [5.648, 9.991, 4.828], [7.507, 5.901, 2.876], [1.404, 9.872, 2.306], [2.064, 5.339, 7.849], [6.97, 10.151, 2.706], [3.347, 6.518, 9.985], [10.359, 8.082, 7.513], [3.254, 4.101, 10.746], [9.332, 4.191, 4.305], [8.991, 9.809, 5.111], [4.048, 0.679, 6.439], [0.682, 5.482, 10.315], [5.276, 8.065, 2.812], [8.061, 3.131, 6.871], [7.378, 9.314, 7.091], [3.25, 2.474, 2.918], [4.476, 10.668, 2.551], [5.523, 5.148, 9.969], [9.57, 4.733, 1.511], [0.509, 7.248, 4.552], [8.931, 3.722, 9.588], [8.698, 6.686, 9.903], [1.338, 4.611, 4.912], [2.506, 0.526, 4.468], [8.527, 1.347, 4.695], [10.435, 8.095, 0.432], [7.715, 3.113, 2.764], [3.674, 6.215, 4.336], [5.491, 3.533, 8.039], [3.26, 8.688, 4.877], [10.353, 5.184, 7.261], [2.62, 1.133, 0.701], [5.889, 7.241, 5.435], [7.271, 5.651, 7.742], [8.8, 9.313, 9.5], [4.183, 0.546, 9.366], [0.118, 1.336, 3.636], [0.158, 2.253, 1.277], [3.051, 2.794, 8.256], [5.527, 2.061, 0.659], [3.458, 8.534, 7.308], [0.55, 10.601, 10.21], [4.48, 5.869, 7.212], [6.626, 0.73, 7.789], [6.106, 1.788, 5.115], [9.598, 0.592, 7.676], [7.15, 4.456, 0.749], [5.706, 8.35, 9.104], [6.435, 10.445, 0.075], [0.409, 2.734, 9.282], [2.139, 7.449, 1.422], [3.386, 9.447, 0.027], [0.207, 2.48, 6.443], [1.452, 8.198, 9.267], [3.637, 3.377, 5.345], [7.88, 8.494, 0.937]], "Si": [[8.979, 8.092, 10.658], [8.089, 4.612, 2.11], [5.529, 9.594, 3.254], [7.601, 10.073, 1.236]], "Sn": [[2.603, 10.094, 6.169], [5.113, 3.934, 0.773], [4.202, 1.576, 4.543], [4.487, 0.367, 0.56], [3.723, 8.308, 9.266], [4.845, 1.698, 7.917], [7.276, 10.804, 5.662], [2.911, 4.425, 3.63], [7.497, 5.139, 9.661], [5.725, 6.272, 3.652], [10.73, 9.888, 8.443], [0.525, 6.466, 8.506], [7.714, 3.184, 4.893], [6.891, 9.911, 8.937], [10.612, 3.79, 0.108], [1.338, 9.063, 0.458], [9.692, 2.737, 7.908], [10.411, 5.514, 5.199], [3.775, 4.831, 8.868], [1.707, 1.075, 2.508]]}}, "run_times": ["melt and quench on the learned potential PET-MAD-S 1.6 (with VASP's single points, to correct its pressure), 6 runs (97 to 100 atoms): 1,685 to 6,148 s each on 16 vCPUs (AMD EPYC, Intel Xeon).", "r²SCAN+rVV10 relaxation in VASP, 6 runs (97 to 100 atoms): 758 to 4,606 s each on 16 vCPUs (AMD EPYC).", "r²SCAN response to a field in VASP, 4 runs (97 to 100 atoms): 1,121 to 2,218 s each on 16 vCPUs (AMD EPYC, Intel Xeon).", "r²SCAN+rVV10 force constants in VASP, 4 runs (97 to 100 atoms): 1,353 to 1,971 s each on 16 vCPUs (AMD EPYC, Intel Xeon).", "r²SCAN+rVV10 elastic constants in VASP, 6 runs (97 to 100 atoms): 2,334 to 4,338 s each on 16 vCPUs (AMD EPYC, Intel Xeon).", "HSE06 levels in VASP, 4 runs (97 to 100 atoms): 172 to 336 s each on 16 vCPUs (AMD EPYC).", "r²SCAN optical spectrum in VASP, 4 runs (97 to 100 atoms): 1,210 to 2,647 s each on 16 vCPUs (AMD EPYC, Intel Xeon)."]}